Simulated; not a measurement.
{"formula": "LaEu2SnN", "space_group": "P4/mmm", "property": "Mössbauer parameters", "of": {"nucleus": "119Sn"}, "method": {"name": "r²SCAN+rVV10", "program": "dft", "known_error": "In our tests its isomer shifts missed 27 measured ones by 0.12 mm/s on average, and its splittings were typically a quarter off, and too large for tin(II)."}, "notes": ["The parameters are for atoms at rest. Velocities are for the γ ray of 23.87 keV. The splitting has the sign of eQVzz, for the excited level's tabulated quadrupole moment Q of −132 mb (Stone, IAEA, INDC(NDS)-0833, 2021).", "The hyperfine field rests on the calculated magnetic order, leaves out its orbital and dipolar parts, and isn't given as a value. At Sb in Pd₂MnSb it was 15% too large (Phys. Rev. C 13, OSTI 7362589).", "The isomer shift is against CaSnO₃ or SnO₂, from the density at the nucleus by a straight line that is fitted to the measured shifts of 27 sites. How well it ranks similar crystals hasn't been tested.", "Spin–orbit coupling is left out, which can move the gradients at and beside Eu and Sn. In our tests it moved some heavy elements' by next to nothing, and Bi's in Bi₂Se₃ by over half.", "The gradients are those of the magnetic state, whose order, uneven filling of the orbitals or slight distortion can give a site a gradient or an asymmetry that the structure's symmetry forbids.", "The remaining notes are on the crystal's structure and ground state.", "r²SCAN can make the volume of a compound of divalent Eu 5% too small. It also binds trivalent Eu too weakly, by about 0.6 eV for each Eu atom beyond its usual error, in our test against measurement."], "caution": "The crystal's structure or ground state is in some doubt; see the notes after the results.", "values": {"sites": {"Sn": {"isomer_shift_mm_per_s": 1.73, "quadrupole_splitting_mm_per_s": 0.06, "Vzz_1e21_V_per_m2": -0.72, "asymmetry": 0, "Vzz_axis": "along c", "contact_hyperfine_field_T": null}}}, "structure": {"cell": {"a": 5.033, "c": 5.057}, "sites": [["La", "1a", 0, 0, 0], ["Eu", "2e", 0, 0.5, 0.5], ["Sn", "1c", 0.5, 0.5, 0], ["N", "1b", 0, 0, 0.5]], "relaxed_in": "r²SCAN+rVV10", "starting_structure": "a guess, made by putting other elements into another crystal's structure, and relaxing or resizing it with learned potentials"}, "ground_state": {"method": "r²SCAN+rVV10", "program": "dft", "energy_above_hull_meV_per_atom": 0, "magnetic_order": "ferromagnetic"}, "notes_on_the_results": {"notes": ["At Sn the calculation gives a contact hyperfine field of −25.6 T, counted as positive along the crystal's net spin moment.", "By Löwdin's projections, Sn's valence shell holds 1.30 s and 3.12 p electrons, of which the p orbital along the axis of Vzz holds 1.06 electrons, and the two across it 1.03 each on average. These counts move charge from anions to cations, so they compare only between sites with like neighbours, and to about 0.03 electron. In our tests an imbalance of under 0.2 electron followed the gradient poorly. In a few test crystals an s electron was worth about +3.6 mm/s of shift, and a p electron −0.4.", "The remaining notes are on the crystal's structure and ground state.", "r²SCAN puts europium's filled 4f states too high, which often closes a gap, and then makes its magnetic order unreliable. In that functional the crystal's electrons nearly fill whole bands, so the real one may well be a semiconductor.", "Spin–orbit coupling takes the ground state's density of states at the Fermi level from 0.62 to 1.12 per eV per atom. So large a change may come from a sharp peak, and is then unreliable.", "r²SCAN+rVV10 can choose the wrong magnetic order in a metal."]}, "run_times": {"this_property": ["r²SCAN+rVV10 single point with electric field gradients, 2 runs (5 atoms, spin-polarised): 41 s (1,458 k-points) and 97 s (3,136 k-points) on 16 vCPUs (Intel Xeon).", "r²SCAN+rVV10 single point (5 atoms, 768 k-points, spin-polarised): 73 s on 4 vCPUs (Intel Xeon).", "Together these used 42 vCPU-minutes."]}}